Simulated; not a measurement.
{"formula": "Si2(CN2)N2", "space_group": "Aea2", "property": "point defect", "of": {"defect": "Ni on C's site"}, "method": {"name": "HSE06 supercell at one k-point, with the atoms relaxed from where r²SCAN left them after a search in PBEsol, and corrected for its size", "program": "VASP 6.6.1, with our DFT code for the band gap and the permittivities, and pydefect 0.10.1 for the correction", "known_error": "Twelve levels of V to Ni in five semiconductors, none an oxide or halide, lay 0.2 eV too near the valence band on average and up to 0.75; those tests had no relaxation in the hybrid. This method failed a later check on 3d metals on a host atom's site, though it would have passed without the cases in Ge. It missed 10 of 29 measured levels, and we allowed at most a fifth. With each missed one put at a band edge, it was off by 22% of the gap on average, and a guess of mid-gap by 22%. That leaves out 16 more, which it hadn't settled or hadn't been run for. Of the 14 in hosts other than Ge it missed 1, and was off by 9%, against that guess's 22%."}, "notes": ["Charges from +2 to −4 were calculated, in a supercell of 84 atoms whose images lie 10.9 Å apart. There, at one mean-value k-point, away from Γ, VASP relaxed 39 defect structures with PBEsol, and then, with r²SCAN, the best at each charge that the defect held. A relaxation stops, often at its first step in the second functional, once it is predicted to gain under 4 meV more in the first or 8 meV in the second, and that gain is counted. One that runs out of steps may have up to 50 meV left. The size correction (after Kumagai and Oba) uses a static permittivity of 4.9 to 8.8 by axis.", "Only the nearest neighbours are listed, so longer bonds may be left out.", "The remaining notes are on the crystal's structure and ground state.", "The gap in r²SCAN is typically 20 to 30% too narrow, by our tests."], "caution": "Some of these results are doubtful; see the notes after them.", "structure": {"cell": {"a": 5.469, "b": 13.925, "c": 4.85}, "sites": [["Si", "8b", 0.0971, 0.2023, 0], ["C", "4a", 0, 0, 0.0489], ["N", "8b", 0.0286, 0.0856, 0.0551], ["N", "8b", 0.1257, 0.2281, 0.6543]], "relaxed_in": "r²SCAN", "starting_structure": "a calculated one from the Materials Project"}, "values": {"stable_charges": null, "transition_levels": null}, "ground_state": {"method": "r²SCAN", "program": "our DFT code", "energy_above_hull_meV_per_atom": 85, "magnetic_order": "none"}, "notes_on_the_results": {"notes": ["The defect's levels aren't settled, since at a charge of −4 the whole cell rearranged. Started from the same rearrangement, the perfect supercell gains nothing that matters in PBEsol, so the rearrangement is the defect's own, and reaches too far for this cell. The study goes on without counting those runs of the defect, so none of the numbers below is settled.", "VASP then relaxed the perfect cell and eight of the defect's structures in HSE06, on the same lattice. The perfect cell's atoms moved by up to 0.02 Å, which gained 0.03 eV, and the defect's structures were given the same moves beforehand. The valence-band top is the perfect cell's highest level, moved by r²SCAN's step from its k-point to the true top. The gap of 5.79 eV is HSE06's by our DFT code on r²SCAN's structure, plus the 0.02 eV by which relaxing widened it at the cell's k-point.", "As the Fermi level rises through the gap, the defect's charge goes from +1 to 0, then −1, then −2, then −3. (+1/0) lies 1.17 eV above the valence-band top and 4.63 eV below the conduction-band bottom. (0/−1) lies 2.26 eV above the valence-band top and 3.54 eV below the conduction-band bottom. (−1/−2) lies 2.95 eV above the valence-band top and 2.84 eV below the conduction-band bottom. (−2/−3) lies 4.89 eV above the valence-band top and 0.90 eV below the conduction-band bottom.", "Counting from the valence-band top, the study from r²SCAN's energies, in HSE06's gap of 5.77 eV on r²SCAN's structure, has (+1/0) at 1.12 eV; (0/−1) at 2.63 eV; (−1/−2) at 3.33 eV; (−2/−3) at 5.10 eV.", "At a charge of −2, with two unpaired electrons and 80% of the atoms' spin on one Ni, it has 2 N at 1.67 to 1.79 Å, where C had 2 N at 1.20 Å, and lies 0.6 Å off the site, and one N atom has moved 1.4 Å away from the defect's site. At a charge of −3, with one unpaired electron and 97% of the atoms' spin on one Ni, it has 2 N at 1.86 Å, where C had 2 N at 1.20 Å, and lies 0.8 Å off the site, and 2 N atoms have moved 1.2 Å away from the defect's site. At a charge of −1, with one unpaired electron and 61% of the atoms' spin on one Ni, it has 2 N at 1.63 to 1.71 Å, where C had 2 N at 1.20 Å, and lies 0.5 Å off the site, and one N atom has moved 1.2 Å away from the defect's site. At a charge of 0, it has 2 N at 1.57 Å, where C had 2 N at 1.20 Å, and lies 0.6 Å off the site. At a charge of +1, with three unpaired electrons and 84% of the atoms' spin on one Ni and one N, it has 2 N at 1.69 to 1.73 Å, where C had 2 N at 1.20 Å, and lies 1.2 Å off the site.", "The defect's own relaxation in HSE06 gained 0.35 eV at +2, 0.09 eV at +1, 0.05 eV at 0, 0.04 eV at −1, 0.05 eV at −2, 0.07 eV at −3 and 0.08 eV at −4.", "At a charge of −2 the defect can capture a hole from the valence-band top, which frees 2.95 eV. Its luminescence isn't settled, since its levels aren't, so these numbers are only for information. The atoms then move, by 3.0 amu^½ Å in mass-weighted distance, and give 0.75 eV to phonons, so the emission peaks at 2.20 eV. Of that relaxation, 0.23 eV is the correction for the cell's size, mostly for the ions' polarisation beyond it. The motion and its forces are only those within the cell. By the forces that set off that motion, the phonons' mean energy is 90 meV, and so the Huang–Rhys factor is 8.3. That makes the band 0.61 eV wide at half its height in the cold, and 0.63 eV at 300 K. The two states' parabolas cross 1.6 eV up, which is the classical barrier to capture without light. Any error in HSE06's gap passes into these energies.", "At a charge of −4 at least one starting structure didn't settle, or rearranged the whole cell, and is left out. Where Ni has a partly filled d or f shell, its levels are less sure, since its starting structures and spins come from semilocal functionals, and a hybrid too can misplace such a shell.", "These further numbers aren't settled. Another state at a charge of −4 isn't counted, since the whole cell rearranged before the hybrid's own relaxation. If it is counted, then by HSE06's own states, at +2, +1, 0, −1, −2, −3 and −4, the uncounted state at a charge of −4 misses being stable by 1.04 eV.", "No functional gave this defect settled charges or levels, so there are none to compare.", "Across a series of dopants on C's site in this crystal, r²SCAN, HSE06 and DD-RSH-CAM only partly agree on the trend of the levels that all three give as values. Among 9 dopants, 21 pairs of those levels have the same charges and lie at least 5% of the gap apart in some functional, and all three put 16 of these pairs in the same order. That leaves out any level that one of them doesn't settle, on which they may agree less. On whether a dopant can turn positive, negative, both or neither anywhere in the gap, they agree for 4 of the 6 whose stable charges all three give."]}, "run_times": {"this_property": ["Our DFT code, r²SCAN single point (14 atoms, 75 k-points): 8 s on 4 vCPUs (AMD EPYC).", "Our DFT code, HSE06 single point with band energies (14 atoms, 36 k-points, bands at 5 k-points): 26 s on 16 vCPUs (AMD EPYC).", "Our DFT code, r²SCAN single point with band energies (14 atoms, 144 k-points, bands at 4 k-points): 12 s on 4 vCPUs (AMD EPYC).", "Our DFT code, r²SCAN DFPT Γ-point phonons, permittivity and Born charges with their ground state (14 atoms, 75 k-points, further k-points of its own for the field's response): 12 s on 16 vCPUs (AMD EPYC).", "pydefect, finite-size charge corrections, 52 runs: 1 to 4 s each on 4 vCPUs (AMD EPYC), summing to 2.0 min.", "Its runs, timed or not, include those on the perfect crystal, and the semilocal search for the defect's structures."]}}